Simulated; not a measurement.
{"formula": "CaPt4In6", "space_group": "P-6m2", "property": "orbital make-up of the electronic states", "method": {"name": "r²SCAN, with Löwdin's projections of the states", "program": "our DFT code", "known_error": "In our tests on 61 crystals, our DFT code and VASP agreed within 0.05 eV on a centre and 1 point on a share nine times in ten, but another choice of orbitals often changes a share by 10 to 60% of itself, and typically moves a centre by 0.1 eV, or by 0.3 for an early metal's d and 0.7 for a metal's p."}, "notes": ["Our DFT code projects the states on free atoms' orbitals, made orthogonal by Löwdin's method, and our own script averages over energy, so counts and shares are approximate.", "A shell's centre is the mean energy of the middle 80% of its filled states, over all its element's atoms, and its marks are the means around their 10% and 90% points. Its count includes its share of the bonds, so a formally empty shell has one too.", "Energies are from the Fermi level, and states are counted down to −12 eV, or −17 for In 5s and In 5p. A shell may have gaps between its marks, so its centre is a mean and needn't be a level. Weight in a distant band can pull a mark far out, and the centre too.", "Densities of states are of both spins, and are converged to about 5%, except beside narrow peaks and in dips. Those at the Fermi level are averaged over about 0.1 eV, so beside a steep edge they take in its tail.", "The rest of the states lies in shells that aren't named, such as most elements' outer s, or in no orbital, as between the atoms. Most metals' empty p shells aren't projected on, so their neighbours' counts and shares take in part of that weight.", "The empty d shell of Ca is projected on for the shares, and not for the counts.", "The d shell of Ca is wide enough to take in part of the neighbours' states, so its weight at the Fermi level can be too high.", "These states are calculated without spin–orbit coupling, which would split In 5p and Pt 5d."], "caution": "The crystal's structure or ground state is in some doubt; see the notes after the results.", "structure": {"cell": {"a": 7.833, "c": 4.309}, "sites": [["Ca", "1a", 0, 0, 0], ["Pt", "1c", "1/3", "2/3", 0], ["Pt", "3k", 0.7936, 0.2064, 0.5], ["In", "3j", 0.5334, 0.4666, 0], ["In", "3k", 0.1924, 0.8076, 0.5]], "relaxed_in": "r²SCAN", "starting_structure": "a guess, made by putting other elements into a known structure and scaling its cell"}, "values": {"filled_shells": {"Pt 5d": {"electrons_per_atom": 9.1, "centre_eV": -3.41, "lower_mark_eV": -5.0, "upper_mark_eV": -2.0}, "In 5s": {"electrons_per_atom": 1.1, "centre_eV": -5.94, "lower_mark_eV": -9.1, "upper_mark_eV": -1.5}, "In 5p": {"electrons_per_atom": 2.1, "centre_eV": -3.73, "lower_mark_eV": -7.8, "upper_mark_eV": -0.6}}, "states_at_the_fermi_level_per_eV_per_atom": 0.41, "mean_states_per_eV_per_atom_in_ranges_from_the_fermi_level": {"−1.5 to 0 eV": 0.37, "−0.3 to 0 eV": 0.37, "0 to 0.3 eV": 0.36, "0 to 1.5 eV": 0.3}, "shares_at_the_fermi_level_percent": {"In 5p": 46, "Pt 5d": 24, "In 5s": 13, "Ca 3d": 7, "the rest": 10}, "states_at_the_fermi_level_per_eV_per_atom_of_its_element": {"Ca 3d": 0.3, "Pt 5d": 0.27, "In 5s": 0.098, "In 5p": 0.34}}, "ground_state": {"method": "r²SCAN", "program": "our DFT code", "energy_above_hull_meV_per_atom": 41, "magnetic_order": "none"}, "notes_on_the_results": {"notes": ["Within 1.5 eV of the Fermi level the density of states, per eV and atom and averaged over about 0.1 eV, is highest (0.43) at −1.15 eV. Within 1.5 eV of the Fermi level it is lowest (0.25) at +1.10 eV.", "The remaining notes are on the crystal's structure and ground state.", "Another structure of this formula, one from Alexandria in space group I-42m, lies 16 meV per atom below the crystal."]}, "run_times": {"this_property": ["Our DFT code, r²SCAN single point with density of states, 2 runs (11 atoms, 288 k-points, 1,500-point k-mesh for the density of states): 18 to 20 s each on 16 vCPUs (AMD EPYC).", "Of these, the runs added for the analysis of the shells (methods run: r²SCAN) used 4.8 vCPU-minutes.", "Of these, the runs added for the analysis of the Fermi level (methods run: r²SCAN) used 5.3 vCPU-minutes.", "A calculation may also rest on runs that weren't added for it."]}}